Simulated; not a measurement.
{"title": "Fe dissolved in OsAl", "series": ["Fe in intermetallic compounds, on a host atom's site", "Guests in OsAl, on the Al site", "Guests in OsAl, on the Os site"], "method": "Plane-wave PAW DFT in our DFT code, in a neutral periodic cell of the ideal crystal, of fixed size, at 0 K, with no zero-point energy or spin–orbit coupling. The learned potential PET-MAD-S 1.6 proposed starting structures, and gives none of the values. r²SCAN relaxed them with quicker settings: a 2×2×2 k-mesh, a smearing of 0.2 eV, coarser grids, larger cores for a host's late metals, and plane waves that fade out around 390 eV. r²SCAN's energies are single points at those structures, on a 5×5×5 mesh (interpolated from a coarser one) with that cutoff at 570 eV and a search for lower electronic and magnetic states, and are extrapolated from a smearing of 0.1 eV to none. PBEsol, RPBE and optB86b-vdW gave single points on the coarse mesh, with spin only where r²SCAN has moments and with those structures stretched to each one's own lattice, and take r²SCAN's correction for the mesh.", "definitions": "A solution energy is that of putting one guest atom in the crystal, and is positive where that costs energy. The guest comes from body-centred cubic Fe, whose atoms' moments, in μB, are 2.6 in r²SCAN, 2.1 in PBEsol, 2.2 in RPBE and 2.1 in optB86b-vdW. A removed host atom goes to a reservoir at either of two limits. Each is where the host meets that pure element (hexagonal close-packed Os; face-centred cubic Al) or, if that comes first, where the other element's vacancies cost nothing. Each method has its own limits, which are named as in r²SCAN. These are outer bounds, which ignore antisites, the host's other compounds and any that the guest would form. A relaxation volume is by how much the defect would swell a free crystal, from the cell's pressure. The strain energy is roughly what that swelling would take off the solution energy, and hasn't been taken off. A route's highest saddle includes the making of any vacancy, and so is its activation energy in equilibrium, along its easiest direction. Routes and sites that aren't listed aren't compared, and may be lower.", "known_errors": "These solution energies haven't been checked against measurements. In compounds, activation energies were on average 51% off the measured ones, and 9 of 10 were too high. That misses our mark for the values. In tests, a final mesh 1.6 times as dense moved 9 solution energies by 0.03 eV on average (0.9% of their size, and 0.06 eV at most). Cells of twice the size moved 15 solution energies by 0.05 eV on average (1.4% of their size, and 0.19 eV at most). VASP in our DFT code's place moved 9 solution energies by 0.01 eV on average (0.3% of their size, and 0.03 eV at most).", "doubts": ["Some of these results are doubtful; see the notes after them."], "host": {"name": "OsAl", "structure": "CsCl type", "space_group": "Pm-3m (221)", "r²SCAN lattice constants, Å": [2.998, 2.998, 2.998], "r²SCAN bulk modulus, GPa": 253, "supercell": "108 sites, at least 12.72 Å from their images", "formation energy, eV per atom": {"r²SCAN": -0.44, "PBEsol": -0.35, "RPBE": -0.36, "optB86b-vdW": -0.37}, "r²SCAN mean Bader charges, e": {"Os": -2.29, "Al": 2.29}, "r²SCAN chemical potentials, in eV from the pure elements'": {"Os-rich": {"Os": 0.0, "Al": -0.89}, "Al-rich": {"Os": -0.89, "Al": 0.0}}}, "sites": {"on the Os site": {"solution energy, eV": {"against pure Os": {"r²SCAN": 0.34, "PBEsol": 0.33, "RPBE": 0.27, "optB86b-vdW": 0.34}, "Os-rich": {"r²SCAN": 0.34, "PBEsol": 0.33, "RPBE": 0.27, "optB86b-vdW": 0.34}, "Al-rich": {"r²SCAN": -0.55, "PBEsol": -0.38, "RPBE": -0.45, "optB86b-vdW": -0.4}}, "agreement": "r²SCAN, PBEsol, RPBE and optB86b-vdW put its value against pure Os from 0.27 to 0.34 eV, a spread of 21% of r²SCAN's value.", "in r²SCAN": {"guest's nearest atoms' distances, Å": {"Al": [2.66, 2.66, 2.66, 2.66, 2.66, 2.66, 2.66, 2.66], "Os": [2.94, 2.94, 2.94, 2.94, 2.94, 2.94]}, "guest's Bader charge, e": -0.12, "guest's Bader volume, Å³": 13.6, "guest's moment, μB": 2.7, "relaxation volume, Å³": 0.1, "those distances in the perfect crystal, Å": {"Al": [2.6, 2.6, 2.6, 2.6, 2.6, 2.6, 2.6, 2.6], "Os": [3.0, 3.0, 3.0, 3.0, 3.0, 3.0]}, "guest's distance from the site, Å": 0.0, "largest move of a host atom, Å": 0.06, "strain energy of the fixed cell, eV": 0.0, "atoms around the guest (x y z from it, Å)": "Al 1.54 -1.54 1.53; Al -1.54 1.54 -1.53; Al -1.54 -1.54 1.53; Al 1.54 1.54 1.53; Al -1.54 1.54 1.53; Al -1.54 -1.54 -1.53; Al 1.54 1.54 -1.53; Al 1.54 -1.54 -1.53; Os 0.00 0.00 2.94; Os 0.00 0.00 -2.94; Os 0.00 -2.94 0.00; Os 0.00 2.94 0.00; Os 2.94 0.00 0.00; Os -2.94 0.00 0.00"}}, "on the Al site": {"solution energy, eV": {"against pure Al": {"r²SCAN": 0.9, "PBEsol": 0.97, "RPBE": 0.88, "optB86b-vdW": 0.97}, "Os-rich": {"r²SCAN": 0.02, "PBEsol": 0.26, "RPBE": 0.15, "optB86b-vdW": 0.24}, "Al-rich": {"r²SCAN": 0.9, "PBEsol": 0.97, "RPBE": 0.88, "optB86b-vdW": 0.97}}, "agreement": "r²SCAN, PBEsol, RPBE and optB86b-vdW put its value against pure Al from 0.88 to 0.97 eV, a spread of 10% of r²SCAN's value.", "in r²SCAN": {"guest's nearest atoms' distances, Å": {"Os": [2.56, 2.56, 2.56, 2.56, 2.56, 2.56, 2.56, 2.56], "Al": [3.01, 3.01, 3.02, 3.02, 3.02, 3.02]}, "guest's Bader charge, e": 0.62, "guest's Bader volume, Å³": 9.3, "guest's moment, μB": 2.58, "relaxation volume, Å³": -1.3, "those distances in the perfect crystal, Å": {"Os": [2.6, 2.6, 2.6, 2.6, 2.6, 2.6, 2.6, 2.6], "Al": [3.0, 3.0, 3.0, 3.0, 3.0, 3.0]}, "guest's distance from the site, Å": 0.0, "largest move of a host atom, Å": 0.03, "strain energy of the fixed cell, eV": 0.0, "atoms around the guest (x y z from it, Å)": "Os 1.48 -1.48 1.48; Os 1.48 -1.48 -1.48; Os -1.48 -1.48 -1.48; Os 1.48 1.48 -1.48; Os -1.48 1.48 1.48; Os -1.48 -1.48 1.48; Os -1.48 1.48 -1.48; Os 1.48 1.48 1.48; Al 0.00 0.00 -3.01; Al 0.00 0.00 3.01; Al 3.02 0.00 0.00; Al 0.00 -3.02 0.00; Al -3.02 0.00 0.00; Al 0.00 3.02 0.00"}}}, "compared": {"Os-rich": {"lowest of these sites": {"r²SCAN": "Al site", "PBEsol": "Al site", "RPBE": "Al site", "optB86b-vdW": "Al site"}, "each route's highest saddle over the guest on its lowest site, eV": {"by Os vacancies": {"r²SCAN": 4.56, "PBEsol": 4.24, "RPBE": 3.95, "optB86b-vdW": 4.06}, "by Al vacancies": {"r²SCAN": 7.01, "PBEsol": 6.58, "RPBE": 6.15, "optB86b-vdW": 6.31}}, "lowest of these routes": {"r²SCAN": "by Os vacancies", "PBEsol": "by Os vacancies", "RPBE": "by Os vacancies", "optB86b-vdW": "by Os vacancies"}}, "Al-rich": {"lowest of these sites": {"r²SCAN": "Os site", "PBEsol": "Os site", "RPBE": "Os site", "optB86b-vdW": "Os site"}, "each route's highest saddle over the guest on its lowest site, eV": {"by Os vacancies": {"r²SCAN": 3.35, "PBEsol": 3.47, "RPBE": 3.11, "optB86b-vdW": 3.22}, "by Al vacancies": {"r²SCAN": 9.35, "PBEsol": 8.63, "RPBE": 8.21, "optB86b-vdW": 8.43}}, "lowest of these routes": {"r²SCAN": "by Os vacancies", "PBEsol": "by Os vacancies", "RPBE": "by Os vacancies", "optB86b-vdW": "by Os vacancies"}}}, "notes_on_the_results": {"doubts": ["The route by Os vacancies has doubts, which its own record lists.", "The route by Al vacancies has doubts, which its own record lists."]}, "run_times": ["r²SCAN relaxation of the perfect supercell, in our DFT code (108 atoms): 31 s on 16 vCPUs (AMD EPYC).", "r²SCAN single points at the full cutoff, on the fine mesh with a search for lower electronic states, and on the coarse mesh, in our DFT code, 3 runs (108 atoms): 32 to 37 s each on one H100.", "single points in PBEsol, RPBE, optB86b-vdW, in our DFT code, 3 runs (108 atoms): 16 to 35 s each on one H100.", "relaxations of a reference crystal or molecule in each functional, in our DFT code, 8 runs (1 to 2 atoms): 6 to 29 s each on 8 vCPUs (AMD EPYC).", "a search for single sites' forms with the learned potential PET-MAD-S 1.6, which only proposes structures, 2 runs (108 atoms): 64 to 89 s each on 4 vCPUs (AMD EPYC).", "r²SCAN relaxations of one site, in our DFT code, 2 runs (108 atoms): 207 to 571 s each on 8 vCPUs (AMD EPYC 9755, Intel Xeon 6975P-C)."]}